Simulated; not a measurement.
{"formula": "CeHf3O8", "space_group": "P-1", "property": "lattice thermal conductivity", "of": {"temperature_K": 600}, "method": {"name": "the phonons' Boltzmann equation with three-phonon, four-phonon and isotope scattering, and wave-like tunnelling between branches, on forces from r²SCAN", "program": "The DFT code, phono3py 4.13 and FourPhonon 1.3, with our own scripts for the force constants", "known_error": "In our test of r²SCAN near 300 K on 7 crystals with such strongly damped phonons, it was typically a factor of 1.4 from the measured value, and mostly too low."}, "notes": ["The conductivity is the ordered model's. Scattering by disorder is left out, so the disordered alloy's may be several times lower, above all where it mixes unlike masses.", "The conductivity is a mean over directions, for the perfect lattice as it is at 0 K, whether or not that survives to this temperature.", "The force constants were fitted to the forces in 142 randomly displaced supercells, with Born charges found by perturbation theory with r²SCAN.", "The strongest bonds set the cubic forces' share, which says little of a loosely held atom.", "The carriers' medians are weighted by the heat that each mode carries, and that of the free path needn't be the product of the other two. These medians follow whichever modes still carry the heat, so more scattering can raise them.", "Branches are counted from the lowest at each wavevector.", "The phonons' mesh has 315 wavevectors, and a listed mode's share of the heat is that of all its equivalent wavevectors together. The modes nearest Γ also stand for the longer waves that the mesh misses, so their shares, and those of the lowest frequencies, depend on the mesh.", "Tunnelling between branches is in the conductivity, and is left out of the shares of the heat and of the medians. Tunnelling isn't calculated again for any figure in grains, with one isotope or without four-phonon scattering.", "The grains' walls are taken to scatter every phonon.", "Wavevectors q are in the reciprocal axes of the conventional cell.", "The values leave out spin–orbit coupling.", "The remaining notes are on the crystal's structure and ground state.", "The gap in r²SCAN is typically 20 to 30% too narrow, by our tests."], "caution": "Some of these results are doubtful; see the notes after them.", "values": {"conductivity_W_per_m_K": 2.1, "conductivity_by_axis_W_per_m_K": {"a": 2.0, "b": 2.2, "c": 2.0}, "principal_conductivities_W_per_m_K": [1.9, 2.1, 2.3], "isotopically_pure_conductivity_W_per_m_K": 2.1, "conductivity_in_100_nm_grains_W_per_m_K": 1.9, "lattice_thermal_diffusivity_mm2_per_s": 0.66, "isochoric_heat_capacity_MJ_per_m3_K": 3.16, "heat_carriers": {"median_free_path_nm": 5.0, "median_speed_km_per_s": 2.4, "median_lifetime_ps": 2.1, "percent_of_heat_capacity_that_carries_half_the_heat": 1.2}, "frequency_below_which_heat_is_carried_cm-1": {"50%": 64, "90%": 371}, "percent_of_heat_by_frequency_cm-1": {"0 to 50": 38, "50 to 100": 26, "100 to 150": 11, "150 to 200": 6, "200 to 250": 3, "250 to 300": 2, "300 to 350": 3, "350 to 400": 3, "400 to 450": 2, "450 to 500": 1, "over 500": 5}, "percent_of_heat_by_branch": {"1": 17, "2": 25, "3": 13, "4": 4, "5": 3, "6": 2, "7 to 72": 36}, "modes_that_carry_the_most_heat": [{"branch": 3, "at": "q = (1/9, 0, 0)", "equivalent_wavevectors": 2, "frequency_cm-1": 43, "speed_km_per_s": 5.7, "lifetime_ps": 6.4, "percent_of_heat": 2.6}, {"branch": 2, "at": "q = (1/9, 1/7, 0)", "equivalent_wavevectors": 2, "frequency_cm-1": 34, "speed_km_per_s": 3.4, "lifetime_ps": 13, "percent_of_heat": 2.0}, {"branch": 1, "at": "q = (0, 1/7, 0)", "equivalent_wavevectors": 2, "frequency_cm-1": 20, "speed_km_per_s": 3.2, "lifetime_ps": 10, "percent_of_heat": 1.7}, {"branch": 2, "at": "q = (0, 1/7, −1/5)", "equivalent_wavevectors": 2, "frequency_cm-1": 36, "speed_km_per_s": 3.1, "lifetime_ps": 13, "percent_of_heat": 1.6}, {"branch": 3, "at": "q = (0, 1/7, 0)", "equivalent_wavevectors": 2, "frequency_cm-1": 48, "speed_km_per_s": 5.2, "lifetime_ps": 3.6, "percent_of_heat": 1.6}, {"branch": 2, "at": "q = (1/9, 0, 0)", "equivalent_wavevectors": 2, "frequency_cm-1": 23, "speed_km_per_s": 3.4, "lifetime_ps": 10, "percent_of_heat": 1.4}, {"branch": 2, "at": "q = (0, 0, 1/5)", "equivalent_wavevectors": 2, "frequency_cm-1": 20, "speed_km_per_s": 3.2, "lifetime_ps": 12, "percent_of_heat": 1.4}, {"branch": 3, "at": "q = (1/9, 1/7, 0)", "equivalent_wavevectors": 2, "frequency_cm-1": 48, "speed_km_per_s": 5.1, "lifetime_ps": 3.7, "percent_of_heat": 1.3}], "heat_capacity_weighted_anharmonic_linewidth_percent_of_frequency": 6.2, "cubic_forces_at_classical_thermal_displacements_percent_of_harmonic": 18, "four_phonon_percent_of_heat_carrying_phonons_scattering": 13, "tunnelling_percent_of_conductivity": 41}, "structure": {"cell": {"a": 5.239, "b": 5.429, "c": 10.404, "alpha": 89.47, "beta": 88.98, "gamma": 82.34}, "sites": [["Ce", "2i", 0.2369, 0.2131, 0.2633], ["Hf", "2i", 0.2225, 0.7101, 0.4822], ["Hf", "2i", 0.2289, 0.2222, 0.7698], ["Hf", "2i", 0.2333, 0.7095, 0.9865], ["O", "2i", 0.0119, 0.4838, 0.1216], ["O", "2i", 0.0455, 0.9601, 0.1212], ["O", "2i", 0.0505, 0.465, 0.6238], ["O", "2i", 0.065, 0.9808, 0.6203], ["O", "2i", 0.4281, 0.9067, 0.8629], ["O", "2i", 0.4434, 0.8539, 0.3464], ["O", "2i", 0.4483, 0.3687, 0.4094], ["O", "2i", 0.4683, 0.3985, 0.8906]], "relaxed_in": "r²SCAN", "starting_structure": "an ordered model of a disordered alloy, made by putting other elements into a structure from the Materials Project or the Crystallography Open Database and relaxing it with the learned potential PET-OMat"}, "ground_state": {"method": "r²SCAN", "program": "dft", "energy_above_hull_meV_per_atom": 62, "magnetic_order": "none"}, "notes_on_the_results": {"notes": ["The direction of the lowest principal value lies 46° from the normal to a and b.", "The conductivity would be 10% higher without four-phonon scattering, and 1% lower in the relaxation-time approximation.", "Our own correction for the longest sound waves, which phono3py's mesh samples poorly, gives 7% of the conductivity.", "At 600 K its phonons are strongly damped. Heat then also shifts their frequencies, which is left out, and can change the value by a third or more.", "A separate calculation of its harmonic spectrum, by frozen waves, found no imaginary mode at its own wavevectors."]}, "run_times": {"this_property": ["Drawing of randomly displaced supercells: 4 s on 4 vCPUs (Intel Xeon).", "r²SCAN single point, 118 runs: from 32 s (72 atoms, 2×2×2 k-mesh) to 3.5 min (120 atoms, 2×2×2 k-mesh) on 16 vCPUs (AMD EPYC), summing to 2.6 h.", "r²SCAN single point, 28 runs: from 52 s (72 atoms, 2 k-points) to 2.3 min (72 atoms, 4 k-points) on 4 vCPUs (AMD EPYC), summing to 50 min.", "r²SCAN DFPT permittivity and Born charges with their ground state (24 atoms, 50 k-points, 72-point k-mesh for the field's response in a reduced basis): 4.8 min on 16 vCPUs (AMD EPYC).", "phono3py and FourPhonon, phonon Boltzmann transport with three-phonon scattering and randomly sampled four-phonon processes, after a fit of force constants to given forces (24 atoms, 315 three-phonon q-points): 25 min on 16 vCPUs (AMD EPYC).", "Together these used 53 vCPU-hours."]}}